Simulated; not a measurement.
{"formula": "TiMoB3", "space_group": "Cmcm", "property": "optical response and colour of a metal", "method": {"name": "r²SCAN", "program": "dft", "known_error": "In our tests on 21 metals, its reflectance near 633 nm missed the measured one by 4 percentage points in the median, but by 19 to 28 in copper, TiN and AuAl₂, and in an earlier test by 38 in VN."}, "notes": ["The spectrum is that of independent particles, without local fields or spin–orbit coupling. The free electrons' damping isn't calculated, but taken as 0.1 eV. The transitions between bands are smeared by 0.1 eV, and their lifetimes, which would smooth peaks and dips, are left out.", "A reflectance is a flat surface's at normal incidence, and the colour is that of its mirror reflection in daylight. They and ε are means over polarisations. The film is free-standing and has that mean ε, and the sunlight is AM1.5G. The sphere is far smaller than the wavelength, and a value for a range is a mean over photon energy.", "The lowest plasmon is taken as the first energy at which ε₁ rises through zero with an ε₂ under 2, or under 5 if that zero is sharp. The strongest peak of energy loss can lie far higher. Over 8 eV ε₁ often grazes zero, so the plasmon can be many eV wide, and another zero could have counted. Its energy hasn't been tested against measurement."], "structure": {"cell": {"a": 3.181, "b": 18.969, "c": 3.053}, "sites": [["Ti", "4c", 0, 0.07, 0.25], ["Mo", "4c", 0, 0.7962, 0.25], ["B", "4c", 0, 0.3849, 0.25], ["B", "4c", 0, 0.4773, 0.25], ["B", "4c", 0, 0.6642, 0.25]], "relaxed_in": "r²SCAN", "starting_structure": "a guess, made by putting other elements into another crystal's structure, and relaxing or resizing it with learned potentials"}, "values": {"unscreened_plasma_energy_of_free_electrons_eV": 4.71, "least_unscreened_plasma_energy_over_polarisations_eV": 4.41, "polarisation_of_plasmon_and_onset": "along c", "lowest_plasmon_eV": 23.9, "interband_onset_eV": null, "reflectance_percent": {"450 nm": 51, "550 nm": 53, "633 nm": 57, "650 nm": 57}, "permittivity_at_633_nm": {"ε1": -1.6, "ε2": 23}, "interband_ε2": {"0.5 eV": 56, "0.75 eV": 53, "1 eV": 41, "1.25 eV": 38, "1.5 eV": 31, "2 eV": 22, "3 eV": 16, "5 eV": 13}, "plasmonic_quality_−ε1/ε2_at_633_nm": 0.07, "colour_CIELAB": {"L*": 78, "a*": 2, "b*": 3, "C*": 4}, "sunlight_absorbed_by_an_opaque_piece_percent": 40, "daylight_through_a_10_nm_film_percent": 22, "width_of_hyperbolic_range_eV": 0.0, "absorption_of_a_small_sphere_in_water_um2_per_um3": {"400 to 700 nm": 13, "700 to 1350 nm": 4.4}, "mean_interband_ε2_from_800_to_2500_nm": 43}, "ground_state": {"method": "r²SCAN", "program": "dft", "energy_above_hull_meV_per_atom": 16, "magnetic_order": "none"}, "notes_on_the_results": {"notes": ["The free electrons' plasma energy is 4.71 eV (4.4 along a, 4.8 along b and 4.9 along c). The plasmon is given for light polarised along c, where the crystal conducts best. That polarisation's ε₁ first rises through zero at 2.37 eV, but with an ε₂ of 16 that is too damped to count as a plasmon. The lowest zero that is sharp, or has little loss, is the plasmon at 23.90 eV.", "For light polarised along c, the ε₂ of the transitions between bands is already over 1 at 0.3 eV, the lowest energy that is looked at, so no onset is given. A clear window, in which it stays under 1 just above the plasmon, is looked for only where the plasmon lies under 5 eV.", "At 633 nm, by axis, ε is −3.5 + 24i along a, 0.13 + 23i along b and −1.5 + 21i along c. Depending on the polarisation, it reflects 59% along a, 56% along b and 56% along c, a contrast of 4 points by the unrounded values.", "The absorption of a small sphere of it in water has no strong, clear peak between 0.5 and 5 eV, but rises to 42 μm² per μm³ by 5 eV. The sphere's plasmon needs ε₁ near −3.5 and a small ε₂.", "From 2.50 eV to 3.56 eV, ε₁ is negative for one polarisation and positive for another, and that is the widest of several such stretches. But to count as hyperbolic it has to be larger in size than ε₂ in both, and no such range is 0.05 eV wide. Within that stretch it comes nearest at 2.96 eV, where ε is 0.24 + 18i along a, −1.4 + 16i along b and 3.1 + 15i along c."]}, "run_times": {"this_property": ["r²SCAN single point with independent-particle optics (10 atoms, 630 k-points, 315-point k-mesh for the optics, 90 bands, k·p interpolation between the k-points): 67 s on 4 vCPUs (AMD EPYC)."]}}